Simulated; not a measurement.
{"material": "amorphous SiO₂/largely crystalline HfO₂ with an oxide layer of 50% Be and 50% P", "family": "dipole layers between amorphous silica and largely crystalline hafnia", "design": {"dopant": "Be", "codopant": "P", "share": 50}, "added_cations_1e14_per_cm2": {"Be": 3.63, "P": 3.63}, "method": "Learned potentials made this structure. NEP89 quenched the two films, and PET-MAD relaxed them, and then, with every mass set to 25 u, melted the middle of the stack at 5000 K, held it at 3200 K for 4.5 ps, cooled it to 1400 K in 9 ps and then to 100 K, and relaxed it. r²SCAN at 500 eV (PAW, Γ point, dipole correction) then relaxed it for up to 12 steps, towards 0.12 eV/Å. Atoms tagged 0 stayed where the potentials put them, and those tagged 2 moved as one body. The undoped stacks' and crystalline oxides' values were calculated beforehand in the DFT code, with the same PAW files. A threshold shift is the vacuum step of a blank, which is the same stack with a layer of HfO₂, less this stack's. In trials with P alone, no chain of bonds joined the silica to the hafnia in 3 of 16 cells. The shift of such a cell is that of two separate faces with the oxide between them, and not of a bonded gate stack.", "check_against_measurements": "This method missed its check: for six elements, differences between mean shifts were 0.32 V off, where 0.25 was allowed and predicting no change gives 0.44. That supports a large change's direction, and not its size. The other quantities are unchecked. No measured shift was compared for Be. No measured shift was compared for P.", "limits": "There is no silicon channel, gate metal or fixed charge, and the layer was put at the interface by hand. The potentials have no explicit long-range electrostatics. PET-MAD's energies favour large dipoles more than r²SCAN's do, so it probably exaggerates differences between layers. The slab's free faces can set its gap. The melt's height is fixed by an assumed volume for each oxide, which the added thickness mostly repeats.", "note": "This is one small glass. Its step scatters from glass to glass by 0.6 to 1.2 V, depending on the layer, so only the mean of many is a prediction. A state's shares are as the DFT code divides it among the atoms, and another division would give other shares.", "zero_of_the_shifts": "The blank only adds HfO₂ to HfO₂, which should shift nothing, yet its vacuum step lies 0.26 ± 0.05 V from that of the stack with no layer, for an unknown cause. So the zero of these shifts is unsure by about that much, and those from the blank were mostly more negative than the measured ones. This layer's mean shift is negative from the blank and positive from the stack with no layer, so the calculation doesn't show which way it moves a threshold.", "threshold_shift_of_all_cells_V": {"mean": -0.254, "standard_error": 0.106, "cells": 126, "mean_from_the_stack_with_no_layer": 0.026}, "r2SCAN": {"vacuum_step_hafnia_less_silica_eV": -1.001, "slab_gap_eV": 4.222, "highest_filled_state_shares": {"O": 0.95, "Si": 0.0, "Hf": 0.05, "Be": 0.0, "P": 0.0}, "lowest_empty_state_shares": {"O": 0.42, "Si": 0.01, "Hf": 0.55, "Be": 0.03, "P": 0.0}, "threshold_shift_V": -0.276, "largest_force_left_eV_per_angstrom": 0.083, "dopants": {"Be": {"effective_coordination_number": 3.16, "oxygen_bond_angstrom": 1.585, "share_of_its_oxygens_on_Si": 0.18, "share_of_its_oxygens_on_Hf": 0.45}, "P": {"effective_coordination_number": 3.94, "oxygen_bond_angstrom": 1.533, "share_of_its_oxygens_on_Si": 0.25, "share_of_its_oxygens_on_Hf": 0.5}}, "Si_O_Si_bridges": 43, "oxygens_on_one_Si": 10, "O_O_bonds": 0}, "structure_from_the_learned_potentials": {"cell_angstrom": [10.5, 10.5, 29.0], "elements": "O O O O O O Si O Si Si Si O O O O O Si Si Si O O O O O O Si Si Si O O O Si O O O O Si O O O O Si O O O O Si Si O O Si Si O O Si O O O O O Si Si Si Si O O O Si O O O Si O O Hf O O Hf Hf Hf O O O Hf O O O O Hf O O O Hf O O Hf O O O O Hf O Hf O O Hf O O O O O O Hf Hf Hf O Hf Hf O O O Hf Hf O Hf O O O Hf O Hf O O O O O O O O Hf Hf O O Hf O O O O O O Be O O Be O P Be O Be O O O P O P P", "tags": "0100011001001011101011011001110111101000011011110111000011000001101010102222111211211221221221212221112212222111221111111222111212112121212222111111111111111111111111", "positions_angstrom": [[2.609, 7.785, 8.293], [5.675, 4.007, 12.487], [5.663, 5.964, 8.51], [4.306, 8.141, 6.345], [8.296, 1.01, 6.182], [5.463, 1.382, 13.036], [9.063, 10.144, 12.068], [8.242, 5.737, 7.505], [5.286, 4.387, 8.444], [9.636, 4.637, 11.442], [10.488, 8.053, 6.459], [6.395, 3.799, 7.435], [2.368, 3.809, 9.854], [2.153, 3.563, 5.725], [5.08, 3.779, 9.913], [1.408, 9.848, 9.207], [1.994, 7.862, 12.467], [8.825, 5.439, 6.019], [1.333, 8.232, 9.196], [3.838, 4.085, 7.782], [3.986, 1.555, 9.309], [1.36, 1.184, 14.946], [0.274, 1.742, 6.015], [9.843, 10.435, 10.71], [4.095, 3.129, 14.401], [6.728, 1.001, 6.512], [0.624, 3.317, 6.259], [4.699, 2.805, 12.968], [5.86, 9.304, 12.933], [9.99, 0.183, 13.289], [6.477, 1.127, 8.14], [5.273, 0.547, 9.122], [3.587, 7.758, 12.361], [5.754, 0.206, 10.625], [7.017, 6.37, 12.126], [6.797, 8.0, 7.529], [0.889, 3.364, 9.362], [1.538, 8.068, 5.941], [9.853, 0.628, 8.209], [2.889, 5.972, 6.27], [6.051, 10.086, 6.088], [10.243, 1.07, 14.616], [0.951, 1.82, 9.808], [4.785, 4.361, 5.365], [3.606, 2.636, 11.777], [10.059, 4.002, 10.044], [3.701, 2.918, 10.191], [0.259, 0.42, 9.5], [9.567, 6.902, 5.721], [8.274, 4.07, 12.129], [6.169, 0.214, 12.184], [8.185, 7.161, 11.29], [9.976, 4.324, 5.689], [4.895, 9.647, 8.41], [7.15, 6.618, 8.322], [6.222, 2.207, 5.528], [3.594, 1.099, 16.053], [8.606, 8.572, 11.973], [7.487, 4.775, 5.256], [0.604, 3.731, 7.813], [3.409, 4.463, 6.248], [5.507, 8.925, 7.091], [6.265, 3.812, 5.814], [6.982, 4.868, 12.718], [1.396, 7.872, 10.843], [0.049, 7.833, 8.111], [0.424, 4.313, 12.369], [2.859, 7.511, 6.71], [9.509, 6.233, 11.337], [9.984, 9.557, 6.11], [7.742, 0.533, 12.213], [9.77, 0.587, 6.602], [8.929, 3.503, 21.73], [1.936, 8.754, 21.737], [7.179, 10.168, 22.215], [3.679, 1.108, 23.744], [8.848, 4.487, 17.964], [2.576, 2.896, 15.605], [2.02, 3.515, 19.564], [5.431, 2.255, 23.318], [1.81, 4.336, 14.313], [3.746, 4.509, 19.983], [3.684, 8.799, 23.695], [8.898, 4.004, 15.968], [7.714, 7.156, 9.748], [1.932, 6.032, 21.927], [7.182, 6.359, 23.74], [8.38, 7.331, 19.189], [7.18, 4.918, 22.214], [1.931, 3.504, 21.733], [5.124, 5.859, 16.039], [5.434, 3.501, 21.731], [3.68, 10.167, 22.219], [9.654, 0.116, 15.833], [8.93, 8.752, 21.733], [7.264, 5.892, 18.473], [0.182, 6.358, 23.742], [5.429, 0.781, 21.93], [7.181, 1.109, 23.74], [5.272, 2.205, 18.925], [8.894, 3.476, 19.694], [4.373, 9.066, 14.781], [8.93, 2.256, 23.315], [3.682, 3.55, 23.689], [5.555, 4.732, 18.394], [1.933, 7.503, 23.319], [1.931, 0.782, 21.929], [0.18, 1.11, 23.742], [3.683, 6.357, 23.74], [0.714, 3.974, 16.664], [7.077, 9.786, 20.066], [2.045, 1.592, 19.244], [0.181, 10.169, 22.218], [3.681, 4.918, 22.214], [8.978, 9.137, 19.561], [7.251, 9.872, 15.37], [3.646, 1.101, 18.132], [2.688, 9.922, 15.353], [8.261, 1.698, 19.282], [0.214, 10.025, 20.164], [0.154, 6.335, 16.78], [5.432, 7.504, 23.316], [1.931, 2.255, 23.317], [0.18, 8.8, 23.693], [5.287, 8.954, 19.463], [3.312, 7.605, 19.104], [3.641, 10.104, 19.954], [8.931, 0.779, 21.927], [1.87, 9.064, 19.28], [5.429, 8.752, 21.731], [4.001, 5.959, 18.037], [5.372, 10.318, 17.966], [5.432, 6.03, 21.925], [8.184, 10.05, 17.688], [7.178, 8.801, 23.69], [2.434, 9.761, 17.408], [7.181, 3.552, 23.692], [9.051, 8.246, 16.205], [0.178, 3.551, 23.689], [0.181, 4.919, 22.215], [8.932, 7.504, 23.318], [8.932, 6.031, 21.928], [0.158, 8.409, 18.367], [6.887, 1.333, 17.964], [7.014, 4.985, 14.389], [5.7, 7.279, 18.402], [7.611, 5.881, 16.411], [0.203, 4.16, 20.099], [7.388, 4.719, 20.127], [1.783, 5.38, 18.536], [5.095, 3.698, 19.492], [1.252, 6.526, 13.187], [9.606, 2.522, 14.789], [6.088, 8.996, 14.614], [9.928, 5.252, 14.454], [1.276, 5.378, 17.068], [4.471, 8.594, 13.228], [6.53, 7.453, 14.698], [10.102, 7.668, 17.18], [2.61, 5.763, 16.394], [1.787, 9.023, 13.649], [7.538, 2.605, 16.605], [0.727, 5.142, 13.661], [3.098, 3.143, 17.546], [6.45, 6.128, 15.39], [8.493, 9.648, 16.21]]}, "structure_after_r2SCAN": {"cell_angstrom": [10.5, 10.5, 29.0], "elements": "O O O O O O Si O Si Si Si O O O O O Si Si Si O O O O O O Si Si Si O O O Si O O O O Si O O O O Si O O O O Si Si O O Si Si O O Si O O O O O Si Si Si Si O O O Si O O O Si O O Hf O O Hf Hf Hf O O O Hf O O O O Hf O O O Hf O O Hf O O O O Hf O Hf O O Hf O O O O O O Hf Hf Hf O Hf Hf O O O Hf Hf O Hf O O O Hf O Hf O O O O O O O O Hf Hf O O Hf O O O O O O Be O O Be O P Be O Be O O O P O P P", "tags": "0100011001001011101011011001110111101000011011110111000011000001101010102222111211211221221221212221112212222111221111111222111212112121212222111111111111111111111111", "positions_angstrom": [[2.609, 7.785, 8.293], [5.785, 3.671, 12.328], [5.663, 5.964, 8.51], [4.306, 8.141, 6.345], [8.296, 1.01, 6.182], [5.372, 1.089, 13.019], [9.053, 9.962, 12.022], [8.242, 5.737, 7.505], [5.286, 4.387, 8.444], [9.642, 4.502, 11.343], [10.488, 8.053, 6.459], [6.395, 3.799, 7.435], [2.341, 3.725, 9.84], [2.153, 3.563, 5.725], [5.054, 3.754, 9.897], [1.378, 9.794, 9.305], [2.062, 7.57, 12.376], [8.825, 5.439, 6.019], [1.324, 8.178, 9.199], [3.838, 4.085, 7.782], [3.986, 1.516, 9.276], [1.546, 0.902, 14.77], [0.274, 1.742, 6.015], [9.664, 10.29, 10.591], [4.258, 3.013, 14.331], [6.728, 1.001, 6.512], [0.624, 3.317, 6.259], [4.743, 2.577, 12.89], [5.931, 9.035, 12.717], [10.148, -0.083, 13.114], [6.477, 1.127, 8.14], [5.287, 0.538, 9.109], [3.652, 7.451, 12.218], [5.841, 0.199, 10.578], [6.996, 6.126, 12.016], [6.797, 8.0, 7.529], [0.859, 3.289, 9.345], [1.538, 8.068, 5.941], [9.853, 0.628, 8.209], [2.889, 5.972, 6.27], [6.051, 10.086, 6.088], [10.443, 0.769, 14.449], [0.868, 1.763, 9.878], [4.785, 4.361, 5.365], [3.603, 2.494, 11.738], [9.985, 3.947, 9.904], [3.691, 2.865, 10.167], [0.2, 0.355, 9.522], [9.567, 6.902, 5.721], [8.321, 3.854, 12.007], [6.198, 0.027, 12.135], [8.172, 7.01, 11.282], [9.976, 4.324, 5.689], [4.895, 9.647, 8.41], [7.15, 6.618, 8.322], [6.222, 2.207, 5.528], [3.796, 0.811, 15.834], [8.59, 8.398, 11.994], [7.487, 4.775, 5.256], [0.604, 3.731, 7.813], [3.409, 4.463, 6.248], [5.507, 8.925, 7.091], [6.265, 3.812, 5.814], [7.018, 4.614, 12.58], [1.398, 7.684, 10.798], [0.049, 7.833, 8.111], [0.469, 4.099, 12.168], [2.859, 7.511, 6.71], [9.503, 6.097, 11.345], [9.984, 9.557, 6.11], [7.76, 0.366, 12.307], [9.77, 0.587, 6.602], [9.21, 2.956, 21.458], [2.217, 8.206, 21.464], [7.46, 9.62, 21.943], [3.96, 0.56, 23.472], [9.041, 4.016, 17.677], [2.758, 2.64, 15.5], [2.287, 3.041, 19.313], [5.712, 1.707, 23.046], [1.822, 3.907, 14.116], [4.04, 4.03, 19.721], [3.966, 8.252, 23.423], [8.918, 3.598, 15.705], [7.736, 7.12, 9.742], [2.213, 5.485, 21.655], [7.463, 5.811, 23.467], [8.744, 6.81, 18.956], [7.462, 4.37, 21.942], [2.213, 2.957, 21.46], [5.279, 5.656, 15.894], [5.715, 2.954, 21.459], [3.962, 9.619, 21.946], [9.849, -0.192, 15.66], [9.212, 8.204, 21.461], [7.532, 5.431, 18.299], [0.464, 5.811, 23.469], [5.711, 0.233, 21.657], [7.462, 0.562, 23.468], [5.573, 1.721, 18.668], [9.169, 2.964, 19.408], [4.541, 8.748, 14.6], [9.211, 1.708, 23.043], [3.964, 3.002, 23.417], [5.834, 4.239, 18.08], [2.214, 6.956, 23.047], [2.213, 0.234, 21.656], [0.462, 0.562, 23.47], [3.964, 5.809, 23.468], [0.916, 3.505, 16.587], [7.353, 9.306, 19.781], [2.299, 1.113, 19.019], [0.462, 9.621, 21.946], [3.963, 4.37, 21.941], [9.256, 8.641, 19.262], [7.495, 9.519, 15.09], [3.905, 0.671, 17.901], [2.866, 9.645, 15.154], [8.604, 1.194, 18.886], [0.482, 9.494, 19.903], [0.559, 5.96, 16.468], [5.713, 6.957, 23.043], [2.212, 1.707, 23.045], [0.462, 8.252, 23.421], [5.55, 8.498, 19.211], [3.557, 7.183, 18.746], [3.9, 9.625, 19.697], [9.212, 0.231, 21.655], [2.126, 8.618, 18.982], [5.711, 8.205, 21.458], [4.261, 5.46, 17.823], [5.606, 9.84, 17.683], [5.713, 5.482, 21.653], [8.385, 9.482, 17.402], [7.46, 8.253, 23.418], [2.679, 9.406, 17.157], [7.462, 3.004, 23.419], [9.38, 7.87, 15.766], [0.459, 3.004, 23.416], [0.462, 4.372, 21.942], [9.213, 6.957, 23.046], [9.213, 5.484, 21.655], [0.41, 8.041, 17.982], [7.129, 0.827, 17.666], [7.078, 4.68, 14.249], [5.973, 6.764, 18.315], [7.779, 5.585, 16.233], [0.458, 3.677, 19.803], [7.644, 4.166, 19.865], [2.038, 5.005, 18.343], [5.371, 3.218, 19.169], [1.371, 6.206, 13.112], [9.762, 2.198, 14.579], [6.243, 8.692, 14.403], [9.994, 4.922, 14.297], [1.53, 4.899, 16.886], [4.572, 8.288, 13.048], [6.711, 7.164, 14.518], [10.426, 7.293, 16.767], [2.897, 5.009, 16.157], [1.881, 8.722, 13.551], [7.625, 2.161, 16.304], [0.8, 4.814, 13.515], [3.375, 2.735, 17.441], [6.613, 5.865, 15.243], [8.745, 9.234, 15.908]]}, "run_times": ["melt and quench of 2 cells with the learned potential PET-MAD, 64 runs (166 atoms): 2,256 to 5,092 s each on 4 vCPUs (AMD EPYC, Intel Xeon).", "r²SCAN relaxation, 126 runs (166 atoms): 120 to 810 s each on 16 vCPUs (AMD EPYC, Intel Xeon).", "HSE06 single point, 4 runs (166 atoms): 592 to 668 s each on 16 vCPUs (AMD EPYC, Intel Xeon)."]}